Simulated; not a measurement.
{"formula": "GeSe2", "space_group": "Fdd2", "property": "point defect", "of": {"defect": "Yb on Ge's site", "site_is_one_of": [["Ge", "8a", 0, 0, 0], ["Ge", "16b", 0.1235, 0.1383, -0.0163]]}, "method": {"name": "r²SCAN+rVV10 supercell at one k-point, searched from several starting structures in PBEsol, corrected for its size, and set against HSE06's band edges", "program": "VASP 6.6.1, with our DFT code for the band edges and the permittivity, and pydefect 0.10.1 for the correction", "known_error": "Levels of a 4f shell weren't checked against measurement, but in r²SCAN Eu's lay 1.1 and 2.9 eV nearer the valence band, in two crystals, than an empirical model of spectra puts them; formation energies were 0.5 eV off for Schottky and Frenkel pairs, nearly all in halides, and a like calculation of neutral oxygen vacancies was 0.8 eV off."}, "notes": ["Charges from +4 to −2 were calculated, in a supercell of 54 atoms whose images lie 12.4 Å apart. There, at one mean-value k-point, away from Γ, VASP relaxed 22 defect structures with PBEsol, and then, with r²SCAN+rVV10, the best at each charge that the defect held. A relaxation stops, often at its first step in the second functional, once it is predicted to gain under 4 meV more in the first or 8 meV in the second, and that gain is counted. One that runs out of steps may have up to 50 meV left. The size correction (after Kumagai and Oba) uses a static permittivity of 6.5 to 9.6 by axis.", "Each charge's spin was chosen in PBEsol, at a k-point that splits degenerate levels, so a higher one may be the true one. Only the nearest neighbours are listed, so longer bonds may be left out.", "The remaining notes are on the crystal's structure and ground state.", "The gap in r²SCAN+rVV10 is typically 20 to 30% too narrow, by our tests."], "caution": "Some of these results are doubtful; see the notes after them.", "values": {"stable_charges": null, "transition_levels": null, "formation_energy_with_fermi_level_at_valence_band_top_eV": null, "formation_energy_with_fermi_level_in_mid_gap_eV": null}, "structure": {"cell": {"a": 12.382, "b": 23.671, "c": 7.163}, "sites": [["Ge", "8a", 0, 0, 0], ["Ge", "16b", 0.1235, 0.1383, -0.0163], ["Se", "16b", 0.0484, 0.0746, 0.2051], ["Se", "16b", 0.0579, 0.1288, 0.6748], ["Se", "16b", 0.0866, 0.2306, 0.0891]], "relaxed_in": "r²SCAN+rVV10", "starting_structure": "a calculated one from the Materials Project"}, "ground_state": {"method": "r²SCAN+rVV10", "program": "our DFT code", "energy_above_hull_meV_per_atom": 11, "magnetic_order": "none"}, "notes_on_the_results": {"notes": ["The band edges are HSE06's, by our DFT code, 2.5 eV apart. Aligned by the mean electrostatic potential, HSE06's valence-band top lies 0.34 eV below r²SCAN+rVV10's, and its conduction-band bottom 0.31 eV above r²SCAN+rVV10's, whose gap is 1.83 eV with the supercell's settings. Unless it is said below, a deep level stays put while those edges move, so its depth changes by that edge's shift.", "The defect's levels aren't settled, since at a charge of +2 and −2 a run didn't finish or didn't settle.", "The study goes on without counting those runs of the defect, so none of the numbers below is settled. That leaves no calculated state at a charge of +2 and −2, though one there may be stable. It may lie far lower, so any formation energy below may be far too high, and any charge beyond those that were calculated is a guess. As the Fermi level rises through the gap, the defect's charge goes from +1 to 0, then −1. (+1/0) lies 0.32 eV above the valence-band top and 2.16 eV below the conduction-band bottom. (0/−1) lies 0.75 eV above the valence-band top and 1.73 eV below the conduction-band bottom. But one of the defect's orbitals is on the border between those that move with their band edge and those that don't, which leaves its donor level (between 2.16 and 2.48 eV below the conduction-band bottom) unsettled.", "At a charge of −1, with one unpaired electron and 74% of the atoms' spin on one Yb, it has 6 Se at 2.77 to 3.04 Å, where Ge had 4 Se at 2.37 Å, and lies 0.3 Å off the site, and 4 Se atoms have moved 0.7 Å off their sites. At a charge of 0, with two unpaired electrons and 42% of the atoms' spin on one Yb, it has 6 Se at 2.77 to 3.02 Å, where Ge had 4 Se at 2.37 Å, and lies 0.4 Å off the site, and 4 Se atoms have moved 0.7 to 0.8 Å off their sites. At a charge of +1, with three unpaired electrons, it has 6 Se at 2.80 to 3.00 Å, where Ge had 4 Se at 2.37 Å, and lies 0.3 Å off the site, and 4 Se atoms have moved 0.8 to 0.9 Å off their sites.", "Formation energy, not settled: 1.42 eV with the Fermi level in mid-gap (1.58 eV at the valence-band top and 0.17 eV at the conduction-band bottom), under the conditions of growth that favour the defect most, with chemical potentials, counted from the elements at 0 K, of −4.78 eV for Yb and −0.78 eV for Ge, in equilibrium with solid Ge₄Se₉ from the Materials Project and solid Yb₃Se₄ (structure by analogy).", "At a charge of 0 the defect can capture an electron from the conduction-band bottom, which frees 1.73 eV. Its luminescence isn't settled, since its levels aren't, so these numbers are only for information. The atoms then move, by 3.1 amu^½ Å in mass-weighted distance, and give 0.15 eV to phonons, so the emission peaks at 1.57 eV. Of that relaxation, 0.07 eV is the correction for the cell's size, mostly for the ions' polarisation beyond it. The motion and its forces are only those within the cell. By the forces that set off that motion, the phonons' mean energy is 22 meV, and so the Huang–Rhys factor is 7.0. That makes the band 0.14 eV wide at half its height in the cold, and 0.22 eV at 300 K. The two states' parabolas cross 4.0 eV up, which is the classical barrier to capture without light. Any error in HSE06's gap passes into these energies.", "At a charge of +4 and −2 at least one starting structure didn't settle, or rearranged the whole cell, and is left out. It didn't settle on every site, so a lower one may have been missed. Where Yb has a partly filled d or f shell, its levels are less sure, since r²SCAN misplaces such a shell. Spin–orbit coupling is left out, though it is strong in the f shell of Yb.", "The remaining notes are on the crystal's structure and ground state.", "The crystal lies 11 meV per atom above another structure of this formula, one from the Materials Project in space group I-42d."]}, "run_times": {"this_property": ["Our DFT code, r²SCAN single point, 2 runs (18 atoms): 23 s (21 k-points) and 60 s (81 k-points) on 4 vCPUs (Intel Xeon 6975P-C).", "Our DFT code, r²SCAN single point with band energies, 5 runs (18 atoms): from 23 s (21 k-points, bands at 10 k-points) to 1.7 min (63 k-points, bands at 4 k-points) on 4 vCPUs, summing to 4.9 min.", "Our DFT code, HSE06 single point with band energies (18 atoms, 21 k-points, bands at 3 k-points): 3.7 min on 16 vCPUs (AMD EPYC).", "Our DFT code, r²SCAN DFPT Γ-point phonons, permittivity and Born charges with their ground state (18 atoms, 32 k-points, further k-points of its own for the field's response): 9.2 min on 4 vCPUs (AMD EPYC).", "pydefect, finite-size charge corrections, 20 runs: 2 to 4 s each on 4 vCPUs, summing to 45 s.", "Its runs, timed or not, include those on the perfect crystal, and any on an element, but not those behind its hull of competing phases."]}}